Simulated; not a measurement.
{"formula": "ZnSe", "space_group": "Fm-3m", "property": "band gap", "method": {"name": "HSE06, without phonons or spin–orbit coupling", "program": "dft", "known_error": "In our tests HSE06 closed several narrow gaps, of up to 0.3 eV, and an optical one of 0.75 eV. A zero can also be false where the real crystal has a lower symmetry."}, "notes": ["The calculation keeps the crystal's symmetry, so it could miss a gap that needs orbitals or charges to order, or atoms to pair."], "structure": {"cell": {"a": 5.316}, "sites": [["Zn", "4a", 0, 0, 0], ["Se", "4b", 0.5, 0.5, 0.5]], "relaxed_in": "r²SCAN", "starting_structure": "a calculated one from the Materials Cloud three-dimensional crystals database, as copied in the data set Massive Atomic Diversity"}, "values": {"band_gap_eV": 0.0}, "measured": ["Measured on ZnSe (F-43m): band gap 2.8 eV (bulk).", "Measured on ZnSe (zincblende, F-43m): band gap 2.82 eV (direct).", "Measured on ZnSe (phase not stated): band gap 2.7 eV (300 K, direct; zincblende and wurtzite not distinguished)."], "ground_state": {"method": "r²SCAN", "program": "dft", "energy_above_hull_meV_per_atom": 319, "band_gap_eV": 0.0, "magnetic_order": "none"}, "notes_on_the_results": {"notes": ["The valence and conduction bands overlap, by at least 0.27 eV.", "The remaining notes are on the crystal's structure and ground state.", "The crystal lies 319 meV per atom above another structure of this formula, a measured one (COD 9008857) in space group F-43m."]}, "run_times": {"this_property": ["HSE06 single point with band energies (2 atoms, 7×7×7 k-mesh, bands at 3 k-points): 10 s on 16 vCPUs (Intel Xeon 6975P-C)."]}}